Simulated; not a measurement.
{"formula": "Tb2Si2O7", "space_group": "P-1", "property": "Bader charges", "method": {"name": "r²SCAN, with Bader's analysis of the density", "program": "our DFT code", "known_error": "In our tests on ten compounds of lanthanides with 4f in the core, our DFT code's charge on the lanthanide was 0.03 to 0.08 e higher than VASP's, and no other element's differed by more."}, "notes": ["Sites are numbered by element in the order of the structure's list, and are given only where an element's atoms differ by 0.05 e or more.", "A Bader charge is not an oxidation state: in a salt it's usually smaller, and in an alloy it also counts how the atoms share the space.", "Our own script averages the atoms' charges, and gives any maximum of the density on a bond between two like atoms of a non-metal or metalloid to those atoms.", "The remaining notes are on the crystal's structure and ground state.", "Tb is calculated as trivalent, with its 4f electrons held in the core, so their moment and levels are left out. Its PAW file is pslibrary's, regenerated with an added f projector that was set by agreement with VASP.", "Tb's filled 4f level can really lie above the anions' bands, and narrow the gap greatly.", "The gap in r²SCAN is usually too narrow, unless a real 4f level lies inside it."], "structure": {"cell": {"a": 6.628, "b": 6.655, "c": 12.049, "alpha": 94.2, "beta": 90.87, "gamma": 91.72}, "sites": [["Tb", "2i", 0.0513, 0.326, 0.1158], ["Tb", "2i", 0.1171, 0.0886, 0.3591], ["Tb", "2i", 0.3268, 0.8264, 0.1085], ["Tb", "2i", 0.369, 0.225, 0.632], ["Si", "2i", 0.1451, 0.6249, 0.3821], ["Si", "2i", 0.1549, 0.1503, 0.8839], ["Si", "2i", 0.3766, 0.7281, 0.5955], ["Si", "2i", 0.4886, 0.6676, 0.8254], ["O", "2i", 0.0009, 0.3347, 0.918], ["O", "2i", 0.0018, 0.9894, 0.8145], ["O", "2i", 0.0358, 0.2301, 0.5733], ["O", "2i", 0.0745, 0.4174, 0.3139], ["O", "2i", 0.2273, 0.9075, 0.6228], ["O", "2i", 0.2308, 0.0856, 0.0035], ["O", "2i", 0.2877, 0.7789, 0.314], ["O", "2i", 0.2885, 0.5747, 0.4909], ["O", "2i", 0.3015, 0.7094, 0.9064], ["O", "2i", 0.3482, 0.2114, 0.8137], ["O", "2i", 0.3565, 0.4879, 0.1261], ["O", "2i", 0.3784, 0.1385, 0.2108], ["O", "2i", 0.4001, 0.5733, 0.696], ["O", "2i", 0.4155, 0.1717, 0.4458]], "relaxed_in": "r²SCAN", "starting_structure": "a measured one from the Crystallography Open Database"}, "values": {"mean_charges_e": {"Tb": 2.28, "Si": 3.31, "O": -1.6}, "charges_of_unlike_sites_e": {"O1": -1.58, "O2": -1.58, "O3": -1.59, "O4": -1.59, "O5": -1.58, "O6": -1.59, "O7": -1.59, "O8": -1.7, "O9": -1.6, "O10": -1.58, "O11": -1.57, "O12": -1.59, "O13": -1.68, "O14": -1.59}, "mean_basin_volumes_Å3": {"Tb": 13.6, "Si": 2.8, "O": 14.2}}, "ground_state": {"method": "r²SCAN", "program": "our DFT code", "energy_above_hull_meV_per_atom": 0, "magnetic_order_without_4f_moments": "none"}, "run_times": {"this_property": ["Our DFT code, r²SCAN single point with Bader charges (44 atoms, 90 k-points): 62 s on 16 vCPUs (AMD EPYC)."]}}